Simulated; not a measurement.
{"material": "amorphous SiO₂/largely crystalline HfO₂ with an oxide layer of 50% Sc and 50% Te", "family": "dipole layers between amorphous silica and largely crystalline hafnia", "design": {"dopant": "Sc", "codopant": "Te", "share": 50}, "added_cations_1e14_per_cm2": {"Sc": 3.63, "Te": 3.63}, "method": "Learned potentials made this structure. NEP89 quenched the two films, and PET-MAD relaxed them, and then, with every mass set to 25 u, melted the middle of the stack at 5000 K, held it at 3200 K for 4.5 ps, cooled it to 1400 K in 9 ps and then to 100 K, and relaxed it. r²SCAN at 500 eV (PAW, Γ point, dipole correction) then relaxed it for up to 12 steps, towards 0.12 eV/Å. Atoms tagged 0 stayed where the potentials put them, and those tagged 2 moved as one body. The undoped stacks' and crystalline oxides' values were calculated beforehand in the DFT code, with the same PAW files. A threshold shift is the vacuum step of a blank, which is the same stack with a layer of HfO₂, less this stack's.", "check_against_measurements": "This method missed its check: for six elements, differences between mean shifts were 0.32 V off, where 0.25 was allowed and predicting no change gives 0.44. That supports a large change's direction, and not its size. The other quantities are unchecked. Measured with Sc alone, in other stacks: −0.05 V for a whole film of its oxide, with fixed charge taken out (Adachi et al., ECS Transactions 11(4), 157, 2007). No measured shift was compared for Te.", "limits": "There is no silicon channel, gate metal or fixed charge, and the layer was put at the interface by hand. The potentials have no explicit long-range electrostatics. PET-MAD's energies favour large dipoles more than r²SCAN's do, so it probably exaggerates differences between layers. The slab's free faces can set its gap. The melt's height is fixed by an assumed volume for each oxide, which the added thickness mostly repeats.", "note": "This is one small glass. Its step scatters from glass to glass by 0.6 to 1.2 V, depending on the layer, so only the mean of many is a prediction. A state's shares are as the DFT code divides it among the atoms, and another division would give other shares.", "zero_of_the_shifts": "The blank only adds HfO₂ to HfO₂, which should shift nothing, yet its vacuum step lies 0.26 ± 0.05 V from that of the stack with no layer, for an unknown cause. So the zero of these shifts is unsure by about that much, and those from the blank were mostly more negative than the measured ones.", "threshold_shift_of_all_cells_V": {"mean": -0.511, "standard_error": 0.065, "cells": 126, "mean_from_the_stack_with_no_layer": -0.248}, "r2SCAN": {"vacuum_step_hafnia_less_silica_eV": -1.847, "slab_gap_eV": 2.667, "highest_filled_state_shares": {"O": 0.78, "Si": 0.03, "Hf": 0.0, "Sc": 0.02, "Te": 0.17}, "lowest_empty_state_shares": {"O": 0.41, "Si": 0.0, "Hf": 0.09, "Sc": 0.02, "Te": 0.49}, "threshold_shift_V": 0.23, "largest_force_left_eV_per_angstrom": 0.088, "dopants": {"Sc": {"effective_coordination_number": 4.62, "oxygen_bond_angstrom": 2.025, "share_of_its_oxygens_on_Si": 0.38, "share_of_its_oxygens_on_Hf": 0.62}, "Te": {"effective_coordination_number": 3.28, "oxygen_bond_angstrom": 1.925, "share_of_its_oxygens_on_Si": 0.29, "share_of_its_oxygens_on_Hf": 0.57}}, "Si_O_Si_bridges": 41, "oxygens_on_one_Si": 14, "O_O_bonds": 0}, "structure_from_the_learned_potentials": {"cell_angstrom": [10.5, 10.5, 29.0], "elements": "O O O O Si O Si O O O O O Si O O Si Si Si O Si Si O O O Si O Si O O Si O O O Si O O O O O Si Si O O Si O O O O O Si Si O O O O O O Si Si O Si O O O Si Si O O Si O O Si O O Hf Hf O O O O O O O O O Hf Hf O Hf O Hf Hf Hf Hf O O Hf O Hf O O O O O O O O Hf Hf O Hf Hf Hf O O O Hf O O O O O O Hf O Hf O O O O O O Hf Hf O O O Hf O O O O Hf Hf O O O O O Sc Sc O O O Sc O Te O Te Sc O Te O O O Te", "tags": "1011000011011110101110010000111011011111000100010111010000001110010100101121121211222112121112222122121112122222112222212112111112122121111222121111111111111111111111", "positions_angstrom": [[4.059, 8.439, 9.988], [8.443, 6.073, 7.607], [9.53, 10.172, 18.081], [5.014, 0.074, 11.306], [9.724, 2.888, 8.089], [2.887, 0.908, 7.793], [4.263, 3.494, 6.761], [10.034, 6.24, 5.597], [0.507, 9.126, 10.068], [3.528, 8.889, 12.642], [4.219, 4.968, 6.094], [8.86, 6.417, 10.178], [3.736, 1.713, 8.87], [3.436, 6.019, 10.57], [4.006, 8.628, 16.279], [7.697, 0.242, 5.618], [2.404, 2.319, 11.559], [8.454, 5.959, 5.974], [9.61, 0.475, 11.418], [3.295, 5.298, 12.008], [1.454, 7.196, 17.052], [3.634, 6.554, 7.956], [2.22, 6.694, 5.792], [0.823, 2.506, 11.248], [1.938, 1.7, 6.707], [7.77, 4.581, 5.384], [6.352, 8.117, 5.878], [4.83, 7.526, 5.734], [7.571, 4.216, 9.582], [6.004, 0.599, 10.157], [8.865, 3.047, 11.62], [3.028, 2.708, 6.005], [8.909, 8.779, 8.679], [8.706, 5.318, 9.026], [8.655, 2.882, 6.901], [9.426, 1.891, 9.328], [5.963, 8.309, 11.925], [4.629, 5.471, 12.953], [3.007, 1.575, 10.273], [9.858, 1.977, 10.889], [7.491, 9.409, 8.261], [9.236, 10.458, 5.175], [0.541, 7.594, 7.692], [10.045, 9.416, 11.368], [6.641, 9.567, 5.146], [3.904, 3.24, 8.353], [10.012, 4.357, 8.723], [6.905, 9.856, 9.682], [6.643, 8.289, 7.461], [4.302, 6.877, 9.481], [7.396, 3.327, 10.936], [2.009, 5.75, 12.867], [7.672, 0.173, 7.252], [7.688, 7.181, 13.643], [0.144, 10.117, 7.46], [0.609, 8.67, 5.291], [5.844, 3.1, 6.59], [0.024, 8.908, 8.54], [0.727, 7.261, 6.092], [7.322, 1.73, 5.066], [5.61, 4.237, 13.439], [3.138, 3.722, 11.678], [8.256, 7.075, 19.167], [1.306, 0.767, 5.535], [0.179, 10.134, 5.829], [4.575, 9.01, 11.433], [0.671, 2.4, 7.508], [6.471, 4.014, 12.039], [3.73, 6.478, 6.358], [7.495, 7.1, 5.332], [5.189, 1.045, 8.856], [7.357, 3.101, 5.973], [9.62, 4.057, 14.712], [0.74, 1.249, 17.739], [7.403, 7.124, 23.506], [0.359, 10.447, 16.216], [0.228, 8.788, 20.213], [8.551, 1.874, 23.934], [2.115, 0.29, 15.213], [8.877, 3.625, 22.121], [4.793, 1.781, 20.188], [6.944, 4.656, 18.248], [3.301, 5.37, 23.931], [0.903, 3.621, 21.928], [0.864, 8.873, 23.886], [0.771, 0.145, 19.652], [0.894, 3.644, 19.845], [8.552, 8.872, 23.934], [3.371, 2.029, 14.995], [6.152, 3.626, 21.921], [8.303, 8.564, 17.408], [6.242, 0.362, 19.8], [1.058, 6.837, 19.858], [7.404, 3.624, 23.507], [3.307, 8.877, 23.93], [6.111, 8.875, 23.875], [4.743, 8.876, 22.4], [10.144, 6.534, 14.386], [9.995, 8.874, 22.412], [3.306, 1.874, 23.93], [10.142, 5.414, 20.293], [3.622, 3.624, 22.113], [2.485, 7.436, 18.363], [1.946, 3.369, 14.771], [0.183, 6.68, 17.977], [3.627, 7.124, 22.121], [7.184, 9.203, 19.136], [4.742, 1.876, 22.4], [7.406, 0.123, 23.507], [0.862, 1.875, 23.888], [9.994, 1.875, 22.413], [2.156, 3.622, 23.51], [9.159, 1.849, 18.241], [5.398, 7.035, 18.172], [8.876, 7.127, 22.115], [6.106, 5.375, 23.878], [2.156, 7.124, 23.511], [6.153, 7.122, 21.919], [0.905, 7.127, 21.927], [2.164, 5.133, 19.712], [3.626, 0.127, 22.114], [8.359, 2.17, 16.432], [2.614, 1.375, 12.847], [2.161, 0.124, 23.512], [7.511, 1.66, 19.232], [4.055, 8.788, 18.268], [9.236, 9.234, 15.628], [10.08, 1.764, 20.218], [8.329, 6.622, 16.648], [0.859, 5.378, 23.879], [3.678, 2.429, 16.946], [8.549, 5.377, 23.93], [4.74, 5.374, 22.402], [1.125, 5.118, 14.502], [6.11, 1.877, 23.874], [4.908, 8.799, 20.24], [2.074, 2.022, 19.875], [6.497, 7.431, 19.926], [4.76, 2.991, 13.95], [8.879, 0.124, 22.121], [0.905, 0.123, 21.931], [6.154, 0.123, 21.921], [3.532, 1.47, 18.63], [9.99, 5.377, 22.406], [0.416, 9.2, 12.742], [6.688, 4.598, 14.573], [1.946, 6.062, 16.047], [1.161, 8.637, 16.463], [9.986, 3.704, 18.332], [9.367, 8.229, 13.867], [8.91, 5.48, 18.257], [5.247, 5.599, 20.221], [6.662, 9.157, 16.484], [8.743, 8.499, 11.73], [2.149, 10.038, 13.369], [5.899, 6.61, 9.732], [7.24, 6.965, 11.423], [6.837, 1.853, 10.662], [5.16, 5.088, 18.401], [8.255, 5.738, 14.871], [10.174, 1.193, 14.66], [8.724, 2.366, 14.599], [5.005, 0.096, 18.194], [2.589, 10.106, 18.88], [4.902, 0.41, 14.903], [5.378, 9.136, 15.067]]}, "structure_after_r2SCAN": {"cell_angstrom": [10.5, 10.5, 29.0], "elements": "O O O O Si O Si O O O O O Si O O Si Si Si O Si Si O O O Si O Si O O Si O O O Si O O O O O Si Si O O Si O O O O O Si Si O O O O O O Si Si O Si O O O Si Si O O Si O O Si O O Hf Hf O O O O O O O O O Hf Hf O Hf O Hf Hf Hf Hf O O Hf O Hf O O O O O O O O Hf Hf O Hf Hf Hf O O O Hf O O O O O O Hf O Hf O O O O O O Hf Hf O O O Hf O O O O Hf Hf O O O O O Sc Sc O O O Sc O Te O Te Sc O Te O O O Te", "tags": "1011000011011110101110010000111011011111000100010111010000001110010100101121121211222112121112222122121112122222112222212112111112122121111222121111111111111111111111", "positions_angstrom": [[4.031, 8.404, 9.953], [8.443, 6.073, 7.607], [9.324, 10.072, 18.044], [4.973, 0.034, 11.295], [9.724, 2.888, 8.089], [2.887, 0.908, 7.793], [4.263, 3.494, 6.761], [10.034, 6.24, 5.597], [0.479, 9.113, 10.082], [3.481, 8.793, 12.595], [4.219, 4.968, 6.094], [8.79, 6.394, 10.171], [3.728, 1.715, 8.869], [3.411, 5.972, 10.564], [3.818, 8.465, 16.116], [7.697, 0.242, 5.618], [2.337, 2.242, 11.548], [8.454, 5.959, 5.974], [9.494, 0.424, 11.393], [3.193, 5.244, 11.993], [1.164, 7.096, 16.92], [3.634, 6.554, 7.956], [2.22, 6.694, 5.792], [0.754, 2.41, 11.258], [1.938, 1.7, 6.707], [7.77, 4.581, 5.384], [6.352, 8.117, 5.878], [4.83, 7.526, 5.734], [7.547, 4.182, 9.535], [5.97, 0.556, 10.15], [8.807, 3.026, 11.585], [3.028, 2.708, 6.005], [8.908, 8.776, 8.679], [8.687, 5.296, 9.01], [8.655, 2.882, 6.901], [9.399, 1.871, 9.304], [5.927, 8.271, 11.875], [4.517, 5.381, 12.958], [2.978, 1.55, 10.256], [9.785, 1.921, 10.872], [7.491, 9.409, 8.261], [9.236, 10.458, 5.175], [0.541, 7.594, 7.692], [9.979, 9.378, 11.362], [6.641, 9.567, 5.146], [3.904, 3.24, 8.353], [10.012, 4.357, 8.723], [6.879, 9.821, 9.681], [6.643, 8.289, 7.461], [4.271, 6.84, 9.48], [7.339, 3.292, 10.883], [1.892, 5.719, 12.818], [7.672, 0.173, 7.252], [7.548, 7.2, 13.693], [0.144, 10.117, 7.46], [0.609, 8.67, 5.291], [5.844, 3.1, 6.59], [0.024, 8.908, 8.54], [0.727, 7.261, 6.092], [7.322, 1.73, 5.066], [5.513, 4.135, 13.361], [3.028, 3.667, 11.678], [7.957, 6.969, 19.107], [1.306, 0.767, 5.535], [0.179, 10.134, 5.829], [4.534, 8.971, 11.399], [0.671, 2.4, 7.508], [6.356, 3.965, 11.944], [3.73, 6.478, 6.358], [7.495, 7.1, 5.332], [5.167, 1.022, 8.851], [7.357, 3.101, 5.973], [9.485, 3.937, 14.663], [0.437, 1.234, 17.602], [7.076, 6.993, 23.362], [0.179, 10.385, 16.12], [-0.08, 8.665, 20.102], [8.224, 1.743, 23.79], [1.947, 0.266, 15.194], [8.55, 3.494, 21.977], [4.464, 1.647, 20.05], [6.629, 4.565, 18.17], [2.974, 5.239, 23.788], [0.576, 3.49, 21.784], [0.537, 8.742, 23.743], [0.446, 0.026, 19.523], [0.585, 3.52, 19.7], [8.226, 8.741, 23.79], [3.258, 1.952, 14.911], [5.825, 3.495, 21.778], [8.078, 8.47, 17.334], [5.918, 0.238, 19.652], [0.74, 6.725, 19.722], [7.077, 3.493, 23.364], [2.98, 8.746, 23.786], [5.784, 8.744, 23.731], [4.416, 8.745, 22.257], [9.993, 6.449, 14.313], [9.668, 8.743, 22.268], [2.979, 1.743, 23.786], [9.828, 5.297, 20.147], [3.296, 3.493, 21.969], [2.175, 7.334, 18.246], [1.864, 3.296, 14.61], [-0.15, 6.666, 17.84], [3.3, 6.994, 21.977], [6.875, 9.078, 19.011], [4.416, 1.745, 22.257], [7.079, -0.008, 23.363], [0.535, 1.744, 23.745], [9.667, 1.744, 22.269], [1.829, 3.492, 23.367], [8.852, 1.754, 18.104], [5.083, 6.896, 18.029], [8.549, 6.996, 21.972], [5.779, 5.244, 23.734], [1.829, 6.993, 23.368], [5.826, 6.992, 21.776], [0.578, 6.996, 21.783], [1.837, 5.016, 19.555], [3.299, -0.004, 21.97], [8.092, 2.045, 16.276], [2.552, 1.25, 12.804], [1.834, -0.007, 23.369], [7.19, 1.517, 19.071], [3.74, 8.672, 18.099], [9.041, 9.174, 15.6], [9.759, 1.662, 20.086], [8.05, 6.539, 16.576], [0.532, 5.247, 23.735], [3.479, 2.386, 16.869], [8.222, 5.246, 23.787], [4.413, 5.243, 22.259], [0.952, 5.002, 14.395], [5.783, 1.746, 23.73], [4.584, 8.675, 20.08], [1.763, 1.892, 19.757], [6.169, 7.298, 19.784], [4.69, 2.871, 13.875], [8.552, -0.007, 21.978], [0.578, -0.008, 21.788], [5.827, -0.008, 21.777], [3.209, 1.35, 18.491], [9.663, 5.246, 22.263], [0.341, 9.174, 12.747], [6.617, 4.466, 14.476], [1.681, 5.887, 16.013], [0.979, 8.516, 16.234], [9.651, 3.607, 18.209], [9.246, 8.182, 13.84], [8.589, 5.383, 18.172], [4.891, 5.463, 20.079], [6.45, 9.105, 16.4], [8.685, 8.44, 11.706], [2.107, 9.916, 13.387], [5.878, 6.571, 9.741], [7.171, 6.908, 11.374], [6.82, 1.8, 10.644], [4.838, 4.962, 18.265], [8.121, 5.684, 14.794], [9.977, 1.105, 14.578], [8.545, 2.288, 14.479], [4.674, -0.023, 18.055], [2.227, 9.993, 18.651], [4.68, 0.238, 14.786], [5.224, 8.988, 14.96]]}, "run_times": ["melt and quench of 2 cells with the learned potential PET-MAD, 64 runs (166 atoms): 2,055 to 4,814 s each on 4 vCPUs (AMD EPYC, Intel Xeon).", "r²SCAN relaxation, 128 runs (166 atoms): 116 to 928 s each on 16 vCPUs (AMD EPYC, Intel Xeon).", "HSE06 single point, 4 runs (166 atoms): 445 to 542 s each on 16 vCPUs (AMD EPYC)."]}